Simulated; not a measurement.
{"formula": "RaCrP2O7", "space_group": "P-1", "property": "effective masses", "method": {"name": "r²SCAN+U without spin–orbit coupling or phonons, as the bare bands' conductivity masses, averaged over each edge's carriers at 300 K", "program": "The DFT code and BoltzTraP2 26.3.1"}, "notes": ["A carrier's mass is the harmonic mean over directions.", "The distance to the next band is the least at one k-point, among the states within 0.1 eV of the edge.", "The moments are held in their order, which a real crystal may have lost at 300 K. Another order, even of nearly the same energy, can halve or double a heavy mass.", "Values are capped at 50 mₑ. A heavier mass is only rough, and the interpolation's noise can make it far too light.", "These masses can depend strongly on the U, and with the same U two codes differed by a quarter in one of our tests. Real carriers in such a crystal may hop as small polarons, which are left out.", "The remaining notes are on the crystal's structure and ground state.", "Nearly all the compounds of Ra from which the hull is built are copies of like elements' compounds, so a missing competing phase is likelier than usual.", "In our tests on oxides, the gap in r²SCAN with a U missed measured ones by 0.5 eV on average, and was about as often too wide as too narrow.", "r²SCAN+U can choose the wrong magnetic order, or give one to a crystal that really has none."], "caution": "Some of these results are doubtful; see the notes after them.", "values": {"electron_mass_mₑ": 41, "electron_masses_by_direction_mₑ": {"along a": 17, "at 6° from b": "over 50", "at 3° from the normal to the ab plane": "over 50"}, "electron_density_of_states_mass_mₑ": 20, "effective_density_of_conduction_states_at_300_K_per_cm3": 2.2e+21, "distance_to_the_next_conduction_band_of_its_spin_eV": 0.0, "hole_mass_mₑ": 42, "hole_masses_by_direction_mₑ": {"along b": 15, "at 4° from the normal to the bc plane": "over 50", "at 6° from the normal to the ab plane": "over 50"}, "hole_density_of_states_mass_mₑ": 16, "effective_density_of_valence_states_at_300_K_per_cm3": 1.6e+21, "distance_to_the_next_valence_band_of_its_spin_eV": 0.01}, "structure": {"cell": {"a": 5.379, "b": 7.496, "c": 7.758, "alpha": 103.33, "beta": 90.35, "gamma": 93.69}, "sites": [["Ra", "2i", 0.2201, 0.2721, 0.4262], ["Cr", "2i", 0.2038, 0.1453, 0.9003], ["P", "2i", 0.2778, 0.6853, 0.9042], ["P", "2i", 0.2869, 0.7635, 0.2823], ["O", "2i", 0.0725, 0.8221, 0.9136], ["O", "2i", 0.0639, 0.8841, 0.2954], ["O", "2i", 0.2333, 0.5183, 0.7576], ["O", "2i", 0.2645, 0.6217, 0.091], ["O", "2i", 0.2773, 0.6529, 0.4219], ["O", "2i", 0.4673, 0.1201, 0.71], ["O", "2i", 0.4651, 0.2149, 0.0967]], "relaxed_in": "r²SCAN+U (U = 1 eV on Cr)", "starting_structure": "a guess, made by putting other elements into another crystal's structure, with its cell estimated from like compounds, by learned potentials and a fit to DFT's volumes"}, "ground_state": {"method": "r²SCAN+U", "program": "dft", "energy_above_hull_meV_per_atom": 0, "magnetic_order": "antiferromagnetic"}, "notes_on_the_results": {"notes": ["Electrons: 17.3 mₑ along a, 75 at 6° from b and 560 at 3° from the normal to the ab plane, with a harmonic mean of 41.1. Their density-of-states mass, with all bands and valleys, is 19.6 mₑ. At the edge's own wavevector, the next band of its spin lies 0.02 eV higher. Among the states within 0.1 eV of the edge, that vertical distance falls to zero.", "Holes: 14.6 mₑ along b, 370 at 4° from the normal to the bc plane and 3000 at 6° from the normal to the ab plane, with a harmonic mean of 42.0. Their density-of-states mass, with all bands and valleys, is 16.1 mₑ. At the edge's own wavevector, the next band of its spin lies 0.07 eV lower. Among the states within 0.1 eV of the edge, that vertical distance falls to about 0.01 eV.", "The magnetic cell is twice as large as the crystal's primitive cell. That folds the bands, so the next band can be the same one, brought from another wavevector."], "on_the_method": {"known_error": "We have no test on magnets or on bands as narrow as its electrons' and holes', whose masses depend strongly on the functional and the U, and whose real carriers often hop as small polarons."}}, "run_times": {"this_property": ["r²SCAN+U single point with band energies, 4 runs (44 atoms, 72 k-points, spin-polarised): from 5.6 min (bands at 40 k-points) to 17 min (bands at 320 k-points) on 16 vCPUs (Intel Xeon), summing to 39 min.", "BoltzTraP2, band interpolation and Boltzmann transport (44 atoms, 10 bands, 50 irreducible k-points): 5 s on 4 vCPUs (AMD EPYC).", "Together these used 10 vCPU-hours."]}}